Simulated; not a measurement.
{"property": "XPS core-level shifts at a defect", "host": "β-Ga₂O₃", "formula": "Ga2O3", "space_group": "C2/m", "defect": "S on a site of O next to Zn on a site of Ga", "symbol": "S_O–Zn_Ga(-1)", "charge": -1, "series": ["Core-level shifts of S in β-Ga₂O₃", "Core-level shifts of Zn in β-Ga₂O₃", "Core-level shifts of the host's atoms around a guest on a site of O next to Zn on a site of Ga in β-Ga₂O₃"], "method": "Every value is calculated by DFT, and not measured, in the plane-wave PAW program VASP 6.6.1. The cell has 170 sites, on a lattice from r²SCAN in our DFT code, with one mean-value k-point, a cutoff of 410 eV, a finer grid for the density than usual and the PAW files Ga_d_GW, O, S_GW and Zn. The start is the lowest state of this charge in an earlier search of many sites, shapes and spins, in r²SCAN and HSE06. Its relaxation is in the meta-GGA r²SCAN, as a closed shell. That state's bonds, charges and core levels are used to choose at most three atoms, within 5.5 Å of the defect. On that structure, r²SCAN, the screened hybrid HSE06 and the GGA PBEsol give each one's binding energy as the difference of two total energies (ΔSCF), without and with a whole core hole. Its electron leaves the cell, the valence electrons relax, and the atoms and the other core electrons are held. The hole has no spin, and there is no spin–orbit coupling. Such an energy holds a constant of the PAW file, so only its shift is given, from a reference in the same supercell. Our own code aligns each cell with the perfect one by its far atoms' core levels, and takes out the potential of a charged defect's images, as Kumagai and Oba's point charges (Phys. Rev. B 89, 195205) in the crystal's calculated static permittivity. Bader charges are from critic2, with the smooth valence density summed in the whole density's basins, so they can differ from all-electron ones. The warm-ups start from neutral atoms' density, which in a charged cell draws a harmless warning from VASP's mixer (BRMIX).", "definitions": "A positive shift is to a higher binding energy. It's that between two peaks of one sample, with one Fermi level, in the limit of few defects. A defect that moves the Fermi level also moves all the peaks together, which isn't counted. A charged defect's own potential is counted, with no screening by free carriers or by a nearby defect of the other sign. The initial-state part is from the Kohn–Sham core level in the ground state, and the screening part is the rest, which is negative where the electrons screen the hole better than at the reference. The final state is the one that an SCF with a closed shell reached, and there are no satellites, widths or intensities. Few atoms lie beside a dilute defect, so a shift doesn't show that its peak could be seen. A small v is a vacancy.", "lab_check": "This method missed its lab check, whose mark was a mean miss of 25%. On 36 shifts of a host's atom with one or two known bonds changed, r²SCAN's mean miss was 0.63 eV, or 56% of the measured shifts' mean size (59% in HSE06 and 52% in PBEsol). Of the 34 that were measured at 0.3 eV or more, it gave 33 the right sign and 1 almost no shift, but it gave the smaller shift of Si–H in silicon the wrong sign. All are lines of O, C, Si, Ge or As, so no metal's line was checked, and none was measured at a lone defect in a bulk crystal. They are of the same bond at a surface, at an interface or in a film, where its strain, screening and charge differ. Our shift was too large in 13 of the 14 where our defect was charged (mostly O–H), and too small in 15 of the 22 where it was neutral. On 6 shifts between two forms of a guest, mostly in heavily doped or implanted samples, r²SCAN's mean miss was 2.55 eV (89%), with every sign right. Most of that miss is from two shifts in SiO₂ between forms of opposite charge, which it made about 2.5 times too large.", "known_error": "In our tests in r²SCAN, a cell about twice as large moved 35 shifts at 16 charged defects by a mean 0.02 eV (1.5% of their mean size) and at most 0.08, and 12 shifts at 6 neutral ones by a mean 0.04 eV (6%) and at most 0.15, at a deep defect in silicon. A cutoff of 600 eV with harder PAW files for the light elements moved 20 shifts by a mean 0.01 eV (0.7%). Like atoms' core levels in the perfect cells differ by up to 0.04 eV, and mostly by under 0.01, so a shift of under 0.1 eV means little. Searching 61 defects again, with three times the random moves, found a lower state at 7 of their 183 stable charges (4%).", "notes": ["In our tests on a few gas molecules, the frozen core of this PAW file for S made S 2p shifts about 6% larger than all-electron ΔSCF's in PySCF."], "lines": [{"line": "S 2p", "atom": "S1", "which": "the defect's own S", "neighbours_in_r²SCAN": "1 Zn at 2.21 Å, 2 Ga at 2.25 Å and 4 O at 2.85 to 2.86 Å", "Bader_charge_in_r²SCAN_e": -0.98, "against": "the line of S_O(0) in the same crystal", "shift_eV": {"r²SCAN": -0.76, "HSE06": -0.78, "PBEsol": -0.71}, "agreement_between_methods": "The three methods agree on the sign. They span 0.07 eV, or 9% of their mean size.", "parts_in_r²SCAN_eV": {"initial_state": -0.72, "screening": -0.04}, "alignment_and_images_included_in_r²SCAN_eV": -0.33, "reference_sites_in_r²SCAN": [{"neighbours": "3 Ga at 2.18 to 2.28 Å", "Bader_charge_e": -0.97}]}, {"line": "Zn 2p", "atom": "Zn2", "which": "the defect's own Zn", "neighbours_in_r²SCAN": "3 O at 1.89 to 1.93 Å and 1 S at 2.21 Å", "Bader_charge_in_r²SCAN_e": 1.22, "against": "the line of Zn_Ga(-1) in the same crystal", "shift_eV": {"r²SCAN": 0.25, "HSE06": 0.24, "PBEsol": 0.33}, "agreement_between_methods": "The three methods agree on the sign. They span 0.09 eV, or 33% of their mean size.", "parts_in_r²SCAN_eV": {"initial_state": 1.0, "screening": -0.75}, "alignment_and_images_included_in_r²SCAN_eV": 0.08, "reference_sites_in_r²SCAN": [{"neighbours": "6 O at 2.00 to 2.21 Å", "Bader_charge_e": 1.38}]}, {"line": "Ga 2p", "atom": "Ga7", "which": "the Ga whose bonds the defect changes most, or one of several such, which is on or near a site of its own, 2.3 Å from the nearest part of the defect", "neighbours_in_r²SCAN": "5 O at 1.94 to 2.13 Å and 1 S at 2.25 Å", "Bader_charge_in_r²SCAN_e": 1.87, "against": "the line of Ga on the same kind of site in the perfect crystal", "shift_eV": {"r²SCAN": -0.38, "HSE06": -0.39, "PBEsol": -0.38}, "shift_from_the_mean_line_of_all_its_sites_eV": {"r²SCAN": -0.43, "HSE06": -0.44, "PBEsol": -0.44}, "agreement_between_methods": "The three methods agree on the sign. They span 0.01 eV, or 3% of their mean size.", "parts_in_r²SCAN_eV": {"initial_state": -0.15, "screening": -0.23}, "alignment_and_images_included_in_r²SCAN_eV": -0.24, "reference_sites_in_r²SCAN": [{"share": 0.5, "neighbours": "4 O at 1.84 to 1.87 Å", "Bader_charge_e": 1.91, "shift_from_the_mean_eV": 0.04}, {"is_this_atom's": true, "share": 0.5, "neighbours": "6 O at 1.94 to 2.08 Å", "Bader_charge_e": 2.0, "shift_from_the_mean_eV": -0.04}]}], "structure_in_r²SCAN": {"shape": "One S lies 0.44 Å from a 3-fold site of O, with 1 Zn at 2.21 Å, 3 Ga at 2.25 to 2.91 Å and 5 O at 2.85 to 2.90 Å. One Zn lies 0.35 Å from a 4-fold site of Ga, with 3 O at 1.89 to 1.93 Å and 1 S at 2.21 Å. Those two atoms are 2.21 Å apart. The site of O that holds S is of kind 3 of 3, which has 3 Ga at 1.84 to 1.94 Å in the perfect crystal. The site of Ga that holds Zn is of kind 1 of 2, which has 4 O at 1.84 to 1.87 Å in the perfect crystal.", "largest_force_eV_per_Å": 0.02, "triplet_above_the_closed_shell_at_this_structure_and_k_point_eV": 3.23, "nearest_and_most_shifted_atoms": {"columns": "atom, x, y and z (Å from the defect's middle), Bader charge (e), and initial-state shift (eV; Ga 2p, O 1s, S 2p and Zn 2p) from its own site in the perfect crystal, or for one of the defect's own atoms from its reference", "rows": ["S1 0.511 -0.003 0.982 -0.98 -0.72", "Zn2 -0.511 0.003 -0.982 +1.22 +1.00", "O3 -1.464 1.633 -1.033 -1.29 -0.90", "O4 -1.462 -1.629 -1.020 -1.29 -0.91", "O5 1.052 0.004 -2.119 -1.29 -0.74", "Ga6 -0.275 1.612 2.341 +1.87 -0.14", "Ga7 -0.276 -1.613 2.350 +1.87 -0.15", "O8 2.610 -1.554 -0.157 -1.30 -0.47", "O9 2.605 1.562 -0.159 -1.30 -0.47", "O10 1.666 1.594 3.058 -1.31 -0.44", "O11 1.668 -1.592 3.063 -1.31 -0.45", "O12 -0.421 -0.001 3.728 -1.31 -0.33", "Ga13 2.911 -1.507 1.657 +1.91 -0.27", "Ga14 2.911 1.516 1.655 +1.91 -0.27", "Ga15 -0.384 3.036 -0.659 +1.91 -0.43", "Ga16 -0.381 -3.034 -0.649 +1.91 -0.45", "O17 3.053 1.561 -2.713 -1.31 -0.45"]}, "references": {"S_O(0)": "One S lies 0.43 Å from a 3-fold site of O, with 3 Ga at 2.18 to 2.28 Å. The site of O that holds S is of kind 3 of 3, which has 3 Ga at 1.84 to 1.94 Å in the perfect crystal.", "Zn_Ga(-1)": "One Zn lies on a 6-fold site of Ga, with 6 O at 2.00 to 2.21 Å. The site of Ga that holds Zn is of kind 2 of 2, which has 6 O at 1.94 to 2.07 Å in the perfect crystal."}, "primitive_cell_Å": ["0.0000 3.0398 0.0000", "-1.3888 0.0000 5.6410", "6.1283 -1.5199 0.0022"], "supercell_matrix": [[-2, -2, -1], [-4, 1, 0], [1, -1, -2]], "nearest_image_Å": 12.6}, "run_times": ["r²SCAN relaxation in VASP, with core levels and a triplet's single point, 3 runs (170 atoms): 1,319 to 1,948 s each on 16 vCPUs (AMD EPYC).", "r²SCAN relaxation of the perfect cell in VASP, with core levels (170 atoms): 1,010 s on 16 vCPUs (AMD EPYC).", "r²SCAN single point in VASP, and its Bader charges in critic2, 4 runs (170 atoms): 604 to 824 s each on 16 vCPUs (AMD EPYC, Intel Xeon).", "r²SCAN single points without a core hole and with each, in VASP, from a semilocal warm-up, 5 runs (170 atoms): 945 to 2,180 s each on 16 vCPUs (AMD EPYC, Intel Xeon).", "HSE06 single point without a core hole, in VASP, from a semilocal warm-up, 4 runs (170 atoms): 2,408 to 3,683 s each on 16 vCPUs (AMD EPYC).", "HSE06 single point with a core hole, in VASP, from a semilocal warm-up, 10 runs (170 atoms): 2,048 to 3,395 s each on 16 vCPUs (AMD EPYC, Intel Xeon).", "PBEsol single points without a core hole and with each, in VASP, from a semilocal warm-up, 5 runs (170 atoms): 679 to 1,848 s each on 16 vCPUs (AMD EPYC, Intel Xeon).", "PBEsol single point without a core hole, in VASP, from a semilocal warm-up (170 atoms): 371 s on 16 vCPUs (AMD EPYC)."]}